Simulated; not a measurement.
{"defect": "interstitial H", "place": "0.1 Å into the Si from interface 1, Si(001) under SiO₂", "stack": "SiO₂ on Si(001) (model 2)", "series": ["interstitial H in a stack of SiO₂ on Si(001) (model 2), by its depth at interface 1, Si(001) under SiO₂"], "model": "The clean cell has 257 atoms and is 12.2 × 12.2 Å in the plane. It repeats 18 Å of Si and 12 Å of amorphous SiO₂, with no vacuum. In the plane the Si has r²SCAN's lattice constant (a = 5.444 Å). The film is one small, fully bonded network of about 2.2 g/cm³, which stands in for the glass. The channel's atoms with one, two and three bonds to O number 5, 4 and 3 at interface 1, and 3, 4 and 5 at interface 2. The cell is one of 48 networks that were annealed by switching bonds under a model of springs, with six H atoms on chosen sorts of site. The learned potential PET-MAD relaxed the lowest, and r²SCAN chose among eight for a low energy, a clean gap, a small field in the channel and a usual density. The cell was aged until 47 anneals and pushes with PET-MAD proposed nothing that r²SCAN put 0.01 eV lower. r²SCAN then relaxed its atoms and its period. A real interface has many local structures, and this is only one.", "method": "Plane-wave PAW DFT in our DFT code, with waves that fade out about a cutoff of 510 eV and end at 561, the one k-point (¼, ¼, ¼) and 0.01 eV of Gaussian smearing. The meta-GGA r²SCAN and the screened hybrid HSE06 each relaxed all the atoms, at a fixed lattice. The learned potential PET-MAD, which knows no charge, relaxed 74 starts near this site and proposed 30 forms. Rough neutral single points, and then the relaxed states' orbitals, suggested which charges could be stable with the Fermi level between about -1.6 and 2.7 eV on HSE06's scale below. No charge past ±4 was tried, nor past ±2 in a cell that differs from the clean one only by an O atom or an added H. r²SCAN relaxed the likeliest forms, and some that were built by rule, with the charge +1, 0 or −1. In each charge that it held, it also relaxed any new form among the lowest two that another learned potential found from those forms and 32 or more distortions. That search had two rounds, whose starts and forms are counted together, repeats included. The second had more and other distortions, and handed up to twice as many forms to r²SCAN. HSE06 relaxed the lowest of them and further starts, with the charge +1, 0 or −1. Each charge's lowest state was then solved again, in every functional, with a free spin and a search for lower electronic states. A charge counts only if it stays at the defect. Its periodic images are removed by this study's own solution of Komsa and Pasquarello's model, with a Gaussian charge and a fitted dipole between layers of calculated permittivity, lined up at the far atoms. As a check, HSE06 relaxed each state again in a cell of twice the area, without that search. A layer's band edges are calculated apart, in the same functional on a k-mesh, and lined up by the potential at its inner atoms. They are the bulk material's, and lack a thin layer's confinement, though a monolayer's are those of the lone sheet. A crystal's have r²SCAN's shift from spin–orbit coupling, which nothing else has, and a glass's lie in the tails of its bands. No energy has vibrations or temperature.", "known_errors": "Against 10 measured levels of dangling bonds at Si and SiC under SiO₂, HSE06 was 0.58 eV off on average (28% of the gap). That failed our check, as it did no better between like cases than predicting no change. On Si its +1/0 levels were on average 0.31 eV too low (28%), and its 0/−1 levels 0.13 eV too high (12%). On SiC those of a C adatom over a second-layer C, which may not be the measured centre, were 2.01 eV too high (62%). Against 46 measured levels of main-group defects in bulk crystals, placed in the middle of such stacks' channels, HSE06 gave a value for 43, and was 0.13 eV off on average (7% of the gap). That missed our marks, but beat predicting no change between like cases. Against 24 measured levels of transition metals placed likewise, HSE06 was 0.18 eV off on average (13% of the gap). That passed our check. Against 9 measured levels in insulators, which are less surely assigned, HSE06 gave a value for 7, and was 0.54 eV off on average (8% of the insulator's calculated gap), mostly too low. That missed our marks, but beat predicting no change between like cases. Against 36 measured valence offsets at insulators, HSE06 was 0.73 eV off on average (36% of their size), mostly too low. That missed our marks, but beat predicting no change between like cases. HSE06's isotropic hyperfine couplings were a median of 22% from 9 measured ones. That missed our marks, but beat predicting no change between like cases. This stack's HSE06 barrier for holes from Si into amorphous SiO₂, as a mean over its interfaces, is 0.73 eV (16%) under the median of 4 laboratories' measurements. This stack's HSE06 barrier for electrons from the valence edge of Si into amorphous SiO₂, as a mean over its interfaces, is 0.51 eV (12%) under the median of 2 laboratories' measurements. A 4×4 k-mesh moved r²SCAN's formation energies of seven defects by up to 0.03 eV (about 1%) in a stack on Si that is 12 Å wide, and a Si vacancy's by 0.18 eV (about 5%) in one of 11 Å. The search for forms had one round unless the method says two, and it can miss a lower one, above all in a glass. After one round, a harder search put some charge over 0.1 eV lower in r²SCAN in 18 of 70 random defects, by 0.55 eV on average (19% of those formation energies) and up to 1.3. After two, a third round did so in 8 of 50 others, by 0.47 eV on average (23% of those formation energies) and up to 1.0. A state with fewer than two unpaired electrons had our DFT code's light search for lower electronic states, and its standard one lowered none of 180 such states. In 139 defects, VASP's r²SCAN levels on the same structures differed by 0.02 eV on average (0.8% of the first layer's HSE06 gap).", "notes": ["In HSE06 these atoms have left their sites in the clean stack, by up to 1.9 Å: in charge 0 and −1, O238. The energies and levels of such a charge include that rearrangement.", "In HSE06's charge 0 and −1 the defect's rebonding has left Si116 short of a bond, about 5 Å away and 2.5 Å into the Si from interface 1, Si(001) under SiO₂. In charge 0 an unpaired electron is centred there. A carrier on such an atom counts as staying at the defect, but the place given and the model of the images don't follow it there. ", "In charge +1 it lies 1.2 Å into the Si from interface 1, Si(001) under SiO₂."], "conventions": "Edges, levels and orbitals count from each functional's own valence edge of Si, where that layer comes nearest to the defect. A formation energy has the Fermi level there, and exchanges atoms with H₂ molecules. Atoms keep their numbers in the clean stack. The near atoms' places count from the defect's centre, with z across the layers. Each is at its periodic image nearest that, so a bond may cross the cell's edge. An IAO charge is an atom's charge in our DFT code's intrinsic atomic orbitals. A distortion includes any shift of whole layers against each other, which so small a cell can exaggerate.", "band_edges_eV": {"HSE06": {"Si": {"valence": 0.0, "conduction": 1.13}, "amorphous SiO₂": {"valence": -3.76, "conduction": 3.71}}, "HISS": {"Si": {"valence": 0.0, "conduction": 1.41}, "amorphous SiO₂": {"valence": -4.24, "conduction": 4.3}}, "TASK": {"Si": {"valence": 0.0, "conduction": 1.0}, "amorphous SiO₂": {"valence": -3.48, "conduction": 5.02}}, "r²SCAN": {"Si": {"valence": 0.0, "conduction": 0.76}, "amorphous SiO₂": {"valence": -3.16, "conduction": 3.2}}, "G₀W₀ from HSE06, in the bulk crystal, on HSE06's scale, with no like correction to the defect's levels": {"known_error": "G₀W₀'s edges aren't shown to be better than the hybrids'. It has no vertex terms or vibrations, its gap of Si is 1.41 eV, or 26% over the 1.12 measured at room temperature, and a start from r²SCAN made seven crystals' gaps 6 to 15% narrower.", "Si": {"valence": -0.55, "conduction": 0.86}}}, "lowest held charges as the Fermi level rises through the gap of Si": {"HSE06": ["+1", "−1"], "HISS": ["+1", "−1"], "TASK": ["+1", "−1"], "r²SCAN": ["+1", "−1"]}, "charge_transition_levels": [{"charges": "+1/0", "eV": {"HSE06": 0.83, "HISS": 1.03, "TASK": 0.55, "r²SCAN": 0.59}, "against Si": {"in the gap": ["HSE06", "HISS", "TASK", "r²SCAN"]}, "in_HSE06": {"both_charges_can_be_the_lowest": false, "mass_weighted_distortion_angstrom_root_u": 14.6, "note": "The two charges differ in their bonds, so the distortion and any relaxation energy include that rebonding, which may have a barrier.", "from the edges of Si, eV": {"over_valence": 0.83, "under_conduction": 0.29}, "from the edges of amorphous SiO₂, eV": {"over_valence": 4.6, "under_conduction": 2.87}, "at the fixed atoms of charge +1": {"vertical_level_eV": 1.22, "relaxation_energy_eV": 0.39}, "at the fixed atoms of charge 0": {"vertical_level_eV": -0.21, "relaxation_energy_eV": 1.04}, "eV in a cell of twice the area": 0.92}}, {"charges": "+1/−1", "eV": {"HSE06": 0.75, "HISS": 1.01, "TASK": 0.51, "r²SCAN": 0.52}, "against Si": {"in the gap": ["HSE06", "HISS", "TASK", "r²SCAN"]}, "in_HSE06": {"both_charges_can_be_the_lowest": true, "mass_weighted_distortion_angstrom_root_u": 14.1, "note": "The two charges differ in their bonds, so the distortion and any relaxation energy include that rebonding, which may have a barrier.", "from the edges of Si, eV": {"over_valence": 0.75, "under_conduction": 0.37}, "from the edges of amorphous SiO₂, eV": {"over_valence": 4.52, "under_conduction": 2.96}, "eV in a cell of twice the area": 0.8}}, {"charges": "0/−1", "eV": {"HSE06": 0.67, "HISS": 0.99, "TASK": 0.46, "r²SCAN": 0.44}, "against Si": {"in the gap": ["HSE06", "HISS", "TASK", "r²SCAN"]}, "in_HSE06": {"both_charges_can_be_the_lowest": false, "mass_weighted_distortion_angstrom_root_u": 3.0, "from the edges of Si, eV": {"over_valence": 0.67, "under_conduction": 0.46}, "from the edges of amorphous SiO₂, eV": {"over_valence": 4.43, "under_conduction": 3.04}, "at the fixed atoms of charge 0": {"vertical_level_eV": 1.03, "relaxation_energy_eV": 0.36}, "eV in a cell of twice the area": 0.69}}], "U = E(q+1) + E(q−1) − 2E(q), in eV, by q": {"0": {"HSE06": -0.17, "HISS": -0.04, "TASK": -0.1, "r²SCAN": -0.15}}, "charge_states": [{"charge": "+1", "in_HSE06": {"net_spin_moment_mu_B": 0, "atoms": [{"atom": "H258", "bonds_angstrom": {"Si168": 1.597, "Si127": 1.673}, "bond_angles_degrees": [169.9], "iao_charge": -0.16}, {"atom": "Si127", "bonds_angstrom": {"O254": 1.615, "H258": 1.673, "Si111": 2.4, "Si116": 2.414}, "bond_angles_degrees": [92.7, 93.2, 103.5, 113.8, 120.3, 122.3], "iao_charge": 0.83, "iao_charge_in_the_clean_stack": 0.61}, {"atom": "Si168", "bonds_angstrom": {"H258": 1.597, "Si122": 2.323, "Si114": 2.371, "Si115": 2.41}, "bond_angles_degrees": [94.6, 102.0, 104.5, 111.1, 118.3, 122.9], "iao_charge": 0.04, "iao_charge_in_the_clean_stack": -0.21}], "new_bonds_angstrom": {"Si127–H258": 1.67, "Si168–H258": 1.6}, "broken_bonds_angstrom": {"Si127–Si168": 3.26}, "largest_move_of_a_host_atom_angstrom": {"within 5 Å": 0.44, "beyond": 0.16}, "included_correction_for_periodic_images_eV": 0.08, "near_atoms_angstrom": {"O238": [-1.75, -0.71, -0.71], "H258": [1.99, 0.54, -1.04], "O254": [1.2, 2.07, 0.62], "Si127": [1.3, 2.06, -0.99], "Si128": [-1.13, -2.1, -1.32], "Si5": [-2.45, 0.7, -1.13], "O226": [-2.6, 1.46, 0.28], "Si111": [-0.68, 1.82, -2.33], "O202": [-0.31, 1.39, 2.68], "Si168": [2.63, -0.89, -1.36], "Si1": [1.18, 1.82, 2.25], "Si114": [0.77, -1.64, -2.63], "O221": [1.13, -3.01, 0.79], "Si122": [2.54, -2.28, 0.5], "O243": [2.32, 0.74, 2.66], "Si131": [-0.31, -3.59, 0.25], "Si102": [0.08, 0.19, -3.87], "Si116": [3.16, 3.07, -2.16], "Si115": [4.68, -0.39, -2.52]}}, "change of HSE06's formation energy in a cell of twice the area, eV": -0.01, "higher_forms_without_the_electronic_search": {"r²SCAN": [{"eV_higher": 0.14, "net_spin_moment_mu_B": 0, "new_bonds_angstrom": {"Si122–H258": 1.58, "Si168–H258": 1.66}, "broken_bonds_angstrom": {"Si122–Si168": 2.96}}, {"eV_higher": 0.47, "net_spin_moment_mu_B": 0, "new_bonds_angstrom": {"O221–H258": 0.97}}, {"eV_higher": 0.57, "net_spin_moment_mu_B": 0, "new_bonds_angstrom": {"O179–H258": 0.98}}, {"eV_higher": 0.79, "net_spin_moment_mu_B": 0, "new_bonds_angstrom": {"Si5–Si128": 2.42, "Si127–H258": 1.5, "Si131–O238": 1.63}, "broken_bonds_angstrom": {"Si5–O238": 3.42, "Si116–Si127": 3.91, "Si128–Si131": 2.97}}, {"eV_higher": 1.74, "net_spin_moment_mu_B": 0, "new_bonds_angstrom": {"Si122–Si131": 2.46, "Si168–O221": 1.79, "O221–H258": 0.98}, "broken_bonds_angstrom": {"Si122–Si168": 3.19, "Si131–O221": 3.26}}]}}, {"charge": "0", "formation_energy_eV": {"HSE06": 1.31, "HISS": 1.31, "r²SCAN": 1.24}, "in_HSE06": {"net_spin_moment_mu_B": 1, "atoms": [{"atom": "H258", "bonds_angstrom": {"Si127": 1.506}, "iao_charge": -0.14}, {"atom": "Si116", "bonds_angstrom": {"Si105": 2.335, "Si126": 2.372, "Si103": 2.386}, "bond_angles_degrees": [108.5, 111.2, 117.9], "iao_charge": -0.03, "iao_charge_in_the_clean_stack": -0.04}, {"atom": "Si5", "bonds_angstrom": {"O226": 1.644, "Si120": 2.416, "Si128": 2.42, "Si111": 2.421}, "bond_angles_degrees": [97.9, 106.2, 110.3, 113.0, 113.2, 115.0], "iao_charge": 0.53, "iao_charge_in_the_clean_stack": 1.03}, {"atom": "O238", "bonds_angstrom": {"Si131": 1.622, "Si128": 1.646}, "bond_angles_degrees": [130.1], "iao_charge": -0.89, "iao_charge_in_the_clean_stack": -0.89}, {"atom": "Si127", "bonds_angstrom": {"H258": 1.506, "O254": 1.646, "Si168": 2.365, "Si111": 2.429}, "bond_angles_degrees": [92.0, 95.4, 103.1, 114.8, 116.6, 124.1], "iao_charge": 0.66, "iao_charge_in_the_clean_stack": 0.61}, {"atom": "Si128", "bonds_angstrom": {"O238": 1.646, "Si119": 2.327, "Si114": 2.386, "Si5": 2.42}, "bond_angles_degrees": [100.2, 105.2, 111.2, 111.3, 112.9, 115.5], "iao_charge": 0.54, "iao_charge_in_the_clean_stack": 0.49}, {"atom": "Si131", "bonds_angstrom": {"O191": 1.609, "O221": 1.611, "O238": 1.622, "Si123": 2.416}, "bond_angles_degrees": [103.3, 105.2, 106.2, 109.6, 114.9, 117.2], "iao_charge": 1.47, "iao_charge_in_the_clean_stack": 1.05}], "new_bonds_angstrom": {"Si5–Si128": 2.42, "Si127–H258": 1.51, "Si131–O238": 1.62}, "broken_bonds_angstrom": {"Si5–O238": 3.42, "Si116–Si127": 3.61, "Si128–Si131": 2.96}, "largest_move_of_a_host_atom_angstrom": {"within 5 Å": 1.97, "beyond": 0.66}, "hirshfeld_spins": {"Si116": 0.52}, "hyperfine_couplings_MHz": [{"atom": "Si116", "isotope": "Si-29", "isotropic": -246.8, "principal_values": [-376.7, -182.4, -181.5]}, {"atom": "Si117", "isotope": "Si-29", "isotropic": -37.0, "principal_values": [-45.0, -33.7, -32.1]}, {"atom": "H258", "isotope": "H-1", "isotropic": 28.4, "principal_values": [27.7, 27.9, 29.7]}, {"atom": "Si127", "isotope": "Si-29", "isotropic": -9.2, "principal_values": [-11.7, -8.9, -7.2]}], "localised_orbitals": [{"eV": 1.08, "spin": "down", "filling": 0.0, "share_on_the_near_atoms": 0.63, "largest_shares": {"Si116": 0.39}}], "included_correction_for_periodic_images_eV": 0.0, "near_atoms_angstrom": {"H258": [0.0, 0.0, 0.0], "Si127": [0.89, 1.08, -0.56], "O254": [1.29, 1.96, 0.77], "Si128": [-1.38, -1.68, -1.44], "O238": [-1.22, -2.41, 0.03], "O226": [-2.6, 0.82, 0.31], "Si5": [-2.46, 0.49, -1.29], "Si168": [2.49, -0.5, -1.29], "Si111": [-0.68, 1.81, -2.26], "Si114": [0.72, -1.52, -2.56], "O202": [-0.17, 1.24, 2.87], "Si1": [1.29, 1.74, 2.39], "O221": [1.3, -2.97, 0.61], "Si122": [2.64, -2.12, 0.34], "Si131": [-0.19, -3.57, 0.51], "O243": [2.49, 0.72, 2.81], "Si102": [0.02, 0.25, -3.88], "O191": [-0.66, -3.88, 2.01], "Si119": [-3.02, -2.88, -2.55], "Si116": [3.25, 3.18, -2.32], "Si120": [-4.56, 0.57, -2.48], "Si105": [3.76, 1.46, -3.82], "Si123": [0.01, -5.52, -0.91], "Si126": [4.99, 3.48, -0.74], "Si103": [2.52, 5.08, -3.57]}}, "change of HSE06's formation energy in a cell of twice the area, eV": 0.08, "higher_forms_without_the_electronic_search": {"HSE06": [{"eV_higher": 0.05, "net_spin_moment_mu_B": 1, "new_bonds_angstrom": {"Si168–H258": 1.52}, "broken_bonds_angstrom": {"Si115–Si168": 3.53}}, {"eV_higher": 0.13, "net_spin_moment_mu_B": 1, "new_bonds_angstrom": {"Si127–H258": 1.56}, "broken_bonds_angstrom": {"Si127–Si168": 3.46}}], "r²SCAN": [{"eV_higher": 0.06, "net_spin_moment_mu_B": 1, "new_bonds_angstrom": {"Si127–H258": 1.5}, "broken_bonds_angstrom": {"Si116–Si127": 3.56}}, {"eV_higher": 0.16, "net_spin_moment_mu_B": 1, "new_bonds_angstrom": {"Si122–H258": 1.48}, "broken_bonds_angstrom": {"Si122–Si168": 3.23}}, {"eV_higher": 0.36, "net_spin_moment_mu_B": 1, "new_bonds_angstrom": {"Si168–H258": 1.56}}, {"eV_higher": 1.04, "net_spin_moment_mu_B": 1, "new_bonds_angstrom": {"O221–H258": 0.96}, "broken_bonds_angstrom": {"Si131–O221": 2.97}}]}}, {"charge": "−1", "formation_energy_eV": {"HSE06": 1.98, "HISS": 2.3, "r²SCAN": 1.68}, "in_HSE06": {"net_spin_moment_mu_B": 0, "atoms": [{"atom": "H258", "bonds_angstrom": {"Si127": 1.536}, "iao_charge": -0.19}, {"atom": "Si5", "bonds_angstrom": {"O226": 1.647, "Si128": 2.415, "Si120": 2.417, "Si111": 2.418}, "bond_angles_degrees": [98.0, 106.2, 111.0, 112.6, 113.0, 114.9], "iao_charge": 0.51, "iao_charge_in_the_clean_stack": 1.03}, {"atom": "O238", "bonds_angstrom": {"Si131": 1.621, "Si128": 1.648}, "bond_angles_degrees": [129.1], "iao_charge": -0.9, "iao_charge_in_the_clean_stack": -0.89}, {"atom": "Si116", "bonds_angstrom": {"Si105": 2.372, "Si126": 2.411, "Si103": 2.434}, "bond_angles_degrees": [99.1, 101.8, 107.6], "iao_charge": -0.23, "iao_charge_in_the_clean_stack": -0.04}, {"atom": "Si127", "bonds_angstrom": {"H258": 1.536, "O254": 1.659, "Si168": 2.362, "Si111": 2.415}, "bond_angles_degrees": [88.1, 90.0, 97.5, 116.0, 117.6, 126.1], "iao_charge": 0.64, "iao_charge_in_the_clean_stack": 0.61}, {"atom": "Si128", "bonds_angstrom": {"O238": 1.648, "Si119": 2.333, "Si114": 2.385, "Si5": 2.415}, "bond_angles_degrees": [100.2, 104.6, 111.5, 111.7, 113.1, 115.1], "iao_charge": 0.54, "iao_charge_in_the_clean_stack": 0.49}, {"atom": "Si131", "bonds_angstrom": {"O221": 1.61, "O191": 1.613, "O238": 1.621, "Si123": 2.417}, "bond_angles_degrees": [102.8, 105.8, 105.9, 109.7, 114.2, 117.9], "iao_charge": 1.46, "iao_charge_in_the_clean_stack": 1.05}], "new_bonds_angstrom": {"Si5–Si128": 2.41, "Si127–H258": 1.54, "Si131–O238": 1.62}, "broken_bonds_angstrom": {"Si5–O238": 3.42, "Si116–Si127": 2.99, "Si128–Si131": 2.95}, "largest_move_of_a_host_atom_angstrom": {"within 5 Å": 1.96, "beyond": 0.63}, "included_correction_for_periodic_images_eV": 0.06, "near_atoms_angstrom": {"H258": [0.09, 0.15, -0.09], "Si127": [1.02, 1.23, -0.67], "O254": [1.34, 2.02, 0.75], "Si128": [-1.37, -1.66, -1.43], "O238": [-1.22, -2.4, 0.03], "O226": [-2.62, 0.83, 0.31], "Si5": [-2.45, 0.5, -1.3], "Si168": [2.5, -0.5, -1.31], "Si111": [-0.68, 1.82, -2.28], "Si114": [0.72, -1.52, -2.56], "O202": [-0.16, 1.26, 2.83], "Si1": [1.3, 1.76, 2.35], "O221": [1.29, -2.95, 0.62], "Si122": [2.64, -2.11, 0.33], "Si131": [-0.19, -3.56, 0.49], "O243": [2.49, 0.73, 2.79], "Si102": [0.03, 0.25, -3.89], "O191": [-0.67, -3.89, 2.0], "Si116": [2.93, 3.03, -2.09], "Si119": [-3.02, -2.88, -2.55], "Si120": [-4.56, 0.57, -2.48], "Si105": [3.73, 1.53, -3.74], "Si123": [0.02, -5.51, -0.93], "Si126": [4.92, 3.45, -0.8], "Si103": [2.54, 4.98, -3.5]}}, "change of HSE06's formation energy in a cell of twice the area, eV": 0.1, "higher_forms_without_the_electronic_search": {"HSE06": [{"eV_higher": 0.09, "net_spin_moment_mu_B": 0, "new_bonds_angstrom": {"Si127–H258": 1.53}, "broken_bonds_angstrom": {"Si116–Si127": 2.89}}], "r²SCAN": [{"eV_higher": 0.04, "net_spin_moment_mu_B": 0, "new_bonds_angstrom": {"Si127–H258": 1.53}, "broken_bonds_angstrom": {"Si116–Si127": 2.85}}, {"eV_higher": 0.11, "net_spin_moment_mu_B": 0, "new_bonds_angstrom": {"Si128–H258": 1.56}}, {"eV_higher": 0.19, "net_spin_moment_mu_B": 0, "new_bonds_angstrom": {"Si5–Si128": 2.4, "Si5–H258": 1.53, "Si131–O238": 1.62}, "broken_bonds_angstrom": {"Si5–O238": 3.32, "Si128–Si131": 2.99}}, {"eV_higher": 0.34, "net_spin_moment_mu_B": 0, "new_bonds_angstrom": {"Si168–H258": 1.56}, "broken_bonds_angstrom": {"Si115–Si168": 3.08}}, {"eV_higher": 0.62, "net_spin_moment_mu_B": 0, "new_bonds_angstrom": {"Si168–H258": 1.56}}, {"eV_higher": 0.68, "net_spin_moment_mu_B": 0, "new_bonds_angstrom": {"Si127–H258": 1.49}, "broken_bonds_angstrom": {"Si127–Si168": 4.07}}, {"eV_higher": 1.33, "net_spin_moment_mu_B": 0, "new_bonds_angstrom": {"O221–H258": 0.97}, "broken_bonds_angstrom": {"Si131–O221": 3.33}}]}}], "agreement_of_the_functionals": {"formation_energies_of_one_sign": "3 of 3"}, "run_times": ["r²SCAN relaxation in our DFT code (257 atoms): 65 s on 16 vCPUs (AMD EPYC).", "search of the defect's forms with the learned potential PET-MAD, 2 runs (258 atoms): 458 to 664 s each on 16 vCPUs (AMD EPYC).", "r²SCAN single point with a search for lower states in our DFT code (257 atoms): 113 s on 16 vCPUs (AMD EPYC).", "r²SCAN rough single points on the proposed forms in our DFT code, 7 runs (258 atoms): 93 to 167 s each on 16 vCPUs (AMD EPYC 9755, Intel Xeon 6975P-C).", "r²SCAN relaxation in our DFT code, 43 runs (257 to 258 atoms): 11 to 22 s each on one H100.", "relaxations with a learned potential, and not DFT, 6 runs (258 atoms): 5 to 13 s each on one shared H100.", "r²SCAN single point with a search for lower states in our DFT code, 4 runs (258 atoms): 11 to 13 s each on one H100.", "HSE06 relaxation in our DFT code (257 atoms): 22 s on one H200.", "HSE06 single point with a search for lower states in our DFT code (257 atoms): 37 s on one H200.", "HSE06 relaxation in our DFT code, 9 runs (258 to 515 atoms): 15 to 75 s each on one H100.", "HSE06 single point with a search for lower states in our DFT code, 6 runs (258 atoms): 34 to 45 s each on one H100.", "HISS single point with a search for lower states in our DFT code, 3 runs (258 atoms): 49 to 53 s each on one H100.", "HISS single point with a search for lower states in our DFT code (257 atoms): 46 s on one H200.", "TASK single point with a search for lower states in our DFT code, 3 runs (258 atoms): 11 to 14 s each on one H100.", "TASK single point with a search for lower states in our DFT code (257 atoms): 122 s on 16 vCPUs (AMD EPYC).", "HSE06 relaxation in our DFT code (514 atoms): 777 s on 60 vCPUs (Intel Xeon)."]}